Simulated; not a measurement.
{"formula": "Y8SiTe3Se3", "space_group": "R-3m", "property": "band gap", "method": {"name": "HSE06, without phonons or spin–orbit coupling, but for the values that name the coupling", "program": "dft", "known_error": "In our tests HSE06 closed several narrow gaps, of up to 0.3 eV, and an optical one of 0.75 eV. A zero can also be false where the real crystal has a lower symmetry."}, "notes": ["The calculation keeps the crystal's symmetry, so it could miss a gap that needs orbitals or charges to order, or atoms to pair."], "values": {"band_gap_eV": 0.0, "band_gap_with_spin_orbit_eV": 0.0}, "structure": {"cell": {"a": 8.28, "c": 20.872}, "sites": [["Y", "6c", 0, 0, 0.2609], ["Y", "18h", 0.1638, 0.8362, 0.0738], ["Si", "3a", 0, 0, 0], ["Te", "9d", 0.5, 0, 0.5], ["Se", "9e", 0.5, 0, 0]], "relaxed_in": "r²SCAN+rVV10", "starting_structure": "a calculated one from the Alexandria database"}, "ground_state": {"method": "r²SCAN+rVV10", "program": "dft", "energy_above_hull_meV_per_atom": 63, "band_gap_eV": 0.0, "band_gap_with_spin_orbit_eV": 0.0, "magnetic_order": "none"}, "notes_on_the_results": {"notes": ["When HSE06 is made self-consistent with spin–orbit coupling, there is still no gap."]}, "run_times": {"this_property": ["HSE06 single point with band energies (15 atoms, 50 k-points, bands at 11 k-points): 2.0 min on 16 vCPUs (Intel Xeon).", "r²SCAN+SOC single point with band energies (15 atoms, 4×4×4 k-mesh, with a search for the band edges over many further k-points): 26 s on 16 vCPUs (AMD EPYC).", "HSE06+SOC single point with band energies (15 atoms, 50 k-points, bands at 3 k-points): 27 min on 16 vCPUs (Intel Xeon).", "r²SCAN single point (15 atoms, 3×3×3 k-mesh): 19 s on 4 vCPUs (Intel Xeon).", "r²SCAN single point (15 atoms, 6×6×6 k-mesh): 14 s on 16 vCPUs (Intel Xeon).", "r²SCAN single point with band energies (15 atoms, 5×5×5 k-mesh, bands at 65 k-points): 9 s on 16 vCPUs (AMD EPYC).", "Together these used 7.9 vCPU-hours."]}}